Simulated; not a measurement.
{"formula": "SnTaS3", "space_group": "Pnma", "property": "relaxed structure and formation energy", "method": {"name": "r²SCAN+rVV10", "program": "dft", "known_error": "On crystals of molecules or chains in our tests, it missed measured formation enthalpies by 0.07 eV per atom and volumes by 3% on average. Its competing phases and elements may have used any of our builds. Put on one zero, their energies agreed within 0.13 meV per atom in nine of ten, but about one magnetic run in fifty ended in another state."}, "notes": ["A learned potential took the relaxation's first steps, and DFT finished it. No distortion of lower symmetry was looked for, except any that an order of spins or orbitals brings, so the crystal may be unstable against one.", "The values with spin–orbit coupling rest on a further run, with no atom moved. All the others leave it out.", "The hull is built from a list of measured and predicted phases of these elements, in the same method. Most of those were relaxed by a learned potential and then loosely by DFT, which in a few left the potential's cell as it was.", "In our tests the cohesive energies of 22 transition metals missed by 0.4 eV per atom on average, and a compound carries its elements' errors in proportion.", "The states at the Fermi level are averaged over about 0.1 eV.", "A label such as S1 counts that element's sites, in the structure's order.", "The formation energy is relative to grey Sn, bcc Ta and orthorhombic S₈.", "Our list of phases has no other structure of this formula, so none was compared."], "values": {"formation_energy_eV_per_atom": -0.877, "energy_above_hull_meV_per_atom": 62, "cohesive_energy_eV_per_atom": 5.08, "band_gap_eV": 0.0, "states_at_fermi_level_per_eV_per_atom": 0.38, "unenhanced_sommerfeld_coefficient_mJ_per_K2_per_mol_of_atoms": 0.89, "density_g_per_cm3": 6.09, "volume_Å3_per_atom": 21.57, "magnetic_order": "none", "formation_energy_with_spin_orbit_eV_per_atom": -0.87, "band_gap_with_spin_orbit_eV": 0.0, "states_at_fermi_level_with_spin_orbit_per_eV_per_atom": 0.38, "dimensions_of_bonding": 1, "is_polar": false, "nearest_neighbours_Å": {"Ta–S": 2.45, "Sn–S": 2.58}, "neighbours": {"Sn": "4 S (2 at 2.58, 1 at 2.70 and 1 at 3.08 Å) [SnS₄, all to one side, with angles of 78, 82, 86 and 152°; 2 more S at 3.45 Å]", "Ta": "6 S at 2.45 to 2.50 Å and 2 Ta at 3.25 Å [TaS₆ octahedron, angles 85 to 98°]", "S1": "3 Ta (1 at 2.45 and 2 at 2.48 Å) and 1 Sn at 3.08 Å", "S2": "2 Ta at 2.49 Å and 1 Sn at 2.70 Å", "S3": "1 Ta at 2.50 Å and 2 Sn at 2.58 Å"}, "shortest_distances_of_other_pairs_Å": {"Sn–Sn": 3.51, "Sn–Ta": 3.77}, "lowest_mixture_of_other_formulas": [{"formula": "SnTa3S6", "space_group": "P6_3/mcm", "share_of_atoms": 0.667, "formation_energy_eV_per_atom": -1.146, "structure_is_from": "the Materials Project"}, {"formula": "Sn2S3", "space_group": "Pnma", "share_of_atoms": 0.333, "formation_energy_eV_per_atom": -0.523, "structure_is_from": "the Materials Project"}], "energy_above_that_mixture_meV_per_atom": 62}, "structure": {"cell": {"a": 8.723, "b": 3.505, "c": 14.112}, "sites": [["Sn", "4c", 0.0333, 0.25, 0.1677], ["Ta", "4c", 0.1373, 0.25, 0.547], ["S", "4c", 0.0329, 0.25, 0.386], ["S", "4c", 0.177, 0.25, 0.998], ["S", "4c", 0.2598, 0.25, 0.707]], "relaxed_in": "r²SCAN+rVV10", "before_relaxation": {"source": "a calculated one from the Alexandria database", "space_group": "Pnma", "cell": {"a": 8.994, "b": 3.517, "c": 14.35}, "sites": [["Sn", "4c", 0.0473, 0.25, 0.1673], ["Ta", "4c", 0.1342, 0.25, 0.5462], ["S", "4c", 0.0322, 0.25, 0.3868], ["S", "4c", 0.1841, 0.25, 0.9982], ["S", "4c", 0.2503, 0.25, 0.7058]]}}, "notes_on_the_results": {"notes": ["Through its 4 S, Sn shares edges with 2 Ta, and corners with 2 Sn (Sn–S–Sn 86°) and 3 Ta. Through its 6 S, Ta shares edges with 2 Sn and 4 Ta, and corners with 3 Sn.", "The strongest bonds, judged by their lengths, form chains, and the shortest contact between those is Sn–S at 3.08 Å.", "No lower state came from starting with parallel or opposed spins. The first, coarse run had moments, which died in the relaxation."]}, "run_times": {"relaxation_and_ground_state": ["The learned potential PET-MAD, first guess at the structure, which DFT may not use (20 atoms): 14 s on 4 vCPUs (AMD EPYC).", "r²SCAN+rVV10 single point (20 atoms, 20 k-points, spin-polarised): 35 s on 4 vCPUs (Intel Xeon).", "r²SCAN+rVV10 single point, 11 runs (light settings): from 11 s (20 atoms, 80 k-points) to 52 s (40 atoms, 48 k-points, spin-polarised) on 16 vCPUs (Intel Xeon), summing to 4.0 min.", "r²SCAN+rVV10 relaxation, 3 runs (20 atoms): from 25 s (210 k-points, 2 steps) to 1.9 min (84 k-points, spin-polarised, 9 steps) on 16 vCPUs (Intel Xeon), summing to 3.8 min.", "r²SCAN+rVV10 single point with band energies (20 atoms, 96 k-points, bands at 126 k-points): 29 s on 16 vCPUs (Intel Xeon).", "r²SCAN+rVV10 single point with density of states (20 atoms, 42 k-points, 336-point k-mesh for the density of states): 20 s on 16 vCPUs (Intel Xeon).", "r²SCAN+rVV10+SOC single point with density of states (20 atoms, 42 k-points, 336-point k-mesh for the density of states): 62 s on 16 vCPUs (Intel Xeon).", "Together these used 2.6 vCPU-hours."]}}